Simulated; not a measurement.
{"film": "amorphous In–Ga oxide (In:Ga = 1:2)", "defect": "a proton", "series": "Protons in whole cells of amorphous In–Ga–Zn oxides, from film to film", "method": "Plane-wave PAW DFT in our DFT code, at the one k-point (¼, ¼, ¼) and at the film's own fixed lattice. r²SCAN found the structures, with the middle of a smooth cutoff at 330 eV in the searches and then at 540 eV. HSE06, DD-PBE0 and HISS are single points at those structures, at 510 eV. DD-PBE0 has 1/ε∞ = 0.284 of exact exchange, by the film's calculated ε∞, and HISS is a double range-separated hybrid. An even number of electrons was relaxed without spin, and then tested for a lower magnetic state in r²SCAN, but not in the hybrids. \"HSE06, relaxed\" has each structure converged again in HSE06. The search alone was at the k-point (½, ½, ½). A site is named by the metals about its O in the perfect film. The proton was relaxed from three starts on every O, and from more on the lower ones, with no anneal of the film. The hydride was relaxed in holes throughout the cell, and again about the lowest. A minimum or a hop wasn't kept if its atoms that move over 0.5 Å are 20 or more, and form a chain across the cell, and so join their own images. A glass can relax for good when it's disturbed. So at low or limiting minima the defect was undone and the film relaxed, and any gain of over 0.05 eV was added back there, and at each minimum that is nearer to that film than to the first. That test can miss a gain, so a low site may still owe some of its depth to one. It can also find a gain that a form hadn't taken, which puts that form too high. At −1, H was also searched throughout the cell as a hydroxyl beside two electrons that metals trap, mostly by drawing two metals together as the O between them made way. That search was at (¼, ¼, ¼), and passed over any form whose undoing left the glass itself lower. Each such form has its own correction for images. It had no hops, so how fast it arises is unknown. Hops between those minima were then tried in rounds, the likeliest to carry the flow first, by nudged elastic bands or from guessed saddles, and each saddle was converged and relaxed down both sides. It gets the lesser of their gains, and lies no lower than either. A converged elastic band also joins its own ends, at its top, and a low one that failed to was run longer, with twice the images. A band can step over a narrow saddle or a gain, or pass through a minimum or a hop that spans the cell, and so may join its ends too low. The search paired only minima whose O lie within 3.5 Å in the perfect film, and tried at most two hops between two O. But the film can shift two O together, so a last stage also allowed pairs whose O lie further apart, and any hop that was guessed to be low. It tried those that were likely to lower the way across, in up to six rounds. The long-range barrier is the top of the lowest way that was found from a site to its own periodic image, over the cell's lowest site, without the zero-point energy. The diffusivity D is that of one defect in equilibrium on the whole periodic network, as the mean of three axes. The search aims at the lowest way in any direction, so D is often that of one channel, which repeats from cell to cell. Rates are from harmonic transition-state theory with quantum modes and no thermal expansion, times Skodje and Truhlar's tunnelling factor for a parabolic barrier. A prefactor is one saddle's rate divided by exp(−barrier/kT), so it includes the zero-point energy, which the barrier leaves out. Every method's rate has r²SCAN's prefactor, in which any other mode within 15 cm⁻¹ of zero counts as 15. The modes are the whole cell's, at the search's settings. A site's share of the time includes its vibrations' free energy, and a rate from the lowest site counts only for that site's share. Only the sites and saddles that matter most were converged at 540 eV, and have their own hybrids and modes. The rest keep the search's energies, moved as those moved on average, though a hybrid can reorder them by a few tenths of an eV. A linear fit of ours, of the hybrids' energies to interatomic distances, then picked any further minima of charge +1 that a hybrid might put under the lowest, and up to three of those were converged too. One was passed over if it lay in another relaxed film, or if its own or a neighbour's undoing showed a gain in r²SCAN, or by that fit one of over half its depth in a hybrid. No value is the fit's. It also picked saddles to converge, where their assumed heights made a hybrid's way across seem too low or too high. A step's free energy is never taken as lower than that of either end. Where unconverged minima more than halved D in that way, the weightiest were converged too. A missed hop would make D too low, and a missed deeper site too high. A real film also has rarer and deeper sites than one cell, and other defects that trap, so fewer defects should move more slowly there. A formation energy has the Fermi level at the same method's conduction edge, with the atoms at rest, counts O from ½O₂ and H from ½H₂, and has Kumagai and Oba's correction for a charge's images, as the mean over the cell's converged structures at that charge. The level is the Fermi level at which the lowest forms that were found at the two charges tie, wherever they lie in the cell. It's counted from that edge, so one in the gap is negative. D at the edge is for the Fermi level at the conduction edge, if the proton freely becomes the cell's lowest hydride or, where that was searched, its lowest hydroxyl beside two trapped electrons, which are assumed not to move. It counts H's own three modes in each. A hydride can in fact hop, which may raise it by several decades where the (+1/−1) level is in the gap, while a lower form at −1 would lower it. In, Ga and Zn count as bonded to O within 2.65, 2.35 and 2.5 Å, and to H within 2.45, 2.2 and 2.25. A bond to O is broken or made if it passes that by 0.15 Å on both sides.", "film's_making": "The film is modelled by 8 cubic, periodic and stoichiometric cells of 180 atoms, with no surface and no hydrogen of their own. A learned potential cooled each from a melt, at 10 K/ps from 1,900 to 700 K, at no pressure. r²SCAN relaxed the cells to zero pressure, though a cube keeps a shear stress of about 1 GPa, and aged them: it put a vacancy (neutral, and +2) or a proton at each O, or a hydride beside each metal atom, relaxed, undid that and relaxed again, and kept any form that was over 0.04 eV lower with no O–O or metal–metal bond. A wider search can still find lower ones. A sputtered or ALD film isn't made so, and its structure may differ.", "known_errors": "In six cells of different compositions, r²SCAN's search went on with more starts at every O and about 70% more hops, but within its limits on which minima it pairs. That moved the barrier by at most 0.04 eV (3%), and D at 300 °C by at most 0.4 of a decade. An anneal by a learned potential, of 32 ps at up to 900 K, then led to a deeper site in two, by 0.12 and 0.18 eV (9 and 15% of the barrier, and about a decade in D), or in all six, by up to 0.5, if changes that span the cell count. In 14 cells the lowest site and the two weightiest saddles were converged again in a cell eight times as large, in r²SCAN at the lower cutoff and with no new search. The heights of 27 saddles moved by 0.12 eV (root mean square; 9% of the mean barrier), and by up to 0.3, while 1 didn't converge. None of those cells was of lowered density. Some of a site's depth in a hybrid may be a gain of the film's that r²SCAN lacks. The remaining tests were of single hops in such films. At the full cutoff and with opposite finite differences, 12 hops' r²SCAN prefactors moved by 0.08 of a decade (root mean square; 20%), but the harmonic approximation itself wasn't tested. At the same structures, 31 r²SCAN barriers differed in VASP by 0.05 eV (root mean square; 6%). Against the RPA at the same structures, 36 barriers of defects with H were on average 12% lower in r²SCAN, and 7 to 8% in HSE06 and DD-PBE0, while HISS's scattered by 12%. For 24 of bare vacancies, the root mean square difference was 5% in HSE06 and DD-PBE0, 10% in r²SCAN and 14% in HISS.", "lab_check": "For H⁺ in crystalline In₂O₃, HSE06's diffusivity at 450 °C was 6 times the measured one, within our bar of 30 times, but its activation energy was 44% (0.21 eV) too high, which misses our bar of 25%. In amorphous InGaZnO₄, HSE06's diffusivity (a geometric mean of eight cells) was off from four measured ones by a factor of 12 (from the logarithms' root mean square), within the bar of 30, being about 12 times too low at 100 °C and 19 times too high at 400. Its activation energy was 54% (0.44 eV) over the slope through those four, which misses the bar of 25%, and the other methods' were 46 to 68% over. The search was widened after the first comparison, in which HSE06 had a factor of 14 and 61%. The four are from one study, by way of a later paper's figure, of films rich in H whose ratio we took to be 1:1:1, and don't lie on one line: deuterium's slope up to 200 °C is 0.89 eV, and H's from 300 °C is 1.29. In crystalline ZnO, where we set no bar as measured slopes disagree, HSE06's diffusivity at 300 °C was about 85 times two measured ones, which traps may lower. Models of films' anneals and transistors' drift that were built on like calculations have missed their tests against measurements.", "cell": {"name": "cell 5", "atoms": "In24 Ga48 O108", "side_Å": 13.04, "film's_density_g/cm³": 5.82, "defects_per_cm³": "5e+20"}, "search": "480 relaxations and 366 tried hops (6 of them in the last stage) gave 287 minima and 276 saddles that were kept. Of those, 5 sites and 15 tops were converged at 540 eV and kept, which in r²SCAN at 300 °C have 95% of the defect's time and 83% of the resistance. The main ones are given.", "lowest_sites": [{"site": "O 136 (In2Ga)", "hydrogen": [{"nearest_O_Å": 1.007, "next_O_Å": 1.53, "between_those_O_Å": 2.53, "nearest_O's_metals": "Ga at 2.08 Å (5 O), In at 2.23 Å (5 O), In at 2.35 Å (6 O)", "Bader_charge_e": 0.6}], "film's_change": {"furthest_move": "In by 0.61 Å", "move_over_0.5_Å": "1 In and 1 O"}, "over_the_lowest_eV": {"r²SCAN": 0.0, "HSE06": 0.0, "DD-PBE0": 0.0, "HISS": 0.0, "HSE06, relaxed": 0.0}, "share_of_the_defect's_time_in_r²SCAN": {"100 °C": "93%", "400 °C": "57%"}}, {"site": "O 118 (Ga2)", "hydrogen": [{"nearest_O_Å": 0.989, "next_O_Å": 1.79, "between_those_O_Å": 2.68, "nearest_O's_metals": "Ga at 1.85 Å (4 O), Ga at 2.08 Å (5 O)", "Bader_charge_e": 0.63}], "film's_change": {"furthest_move": "In by 0.42 Å"}, "over_the_lowest_eV": {"r²SCAN": 0.08, "HSE06": 0.08, "DD-PBE0": 0.08, "HISS": 0.09, "HSE06, relaxed": 0.08}, "share_of_the_defect's_time_in_r²SCAN": {"100 °C": "5%", "400 °C": "11%"}}], "lowest_way_across_in_r²SCAN": {"steps": 14, "sites": "O 125 (In2Ga2), O 176 (In2Ga), O 98 (InGa2), O 156 (In2Ga), O 163 (In2Ga2), O 128 (Ga3), O 125 (In2Ga2)"}, "limiting_steps": [{"step": "the proton turns on its O", "top": "a saddle", "sites": ["In2Ga2"], "H_moves_Å": 1.52, "film's_change": {"furthest_move": "O by 0.76 Å", "move_over_0.5_Å": "1 O", "bonds_broken": "1 In–O", "bonds_made": "2 Ga–O"}, "hydrogen": [{"nearest_O_Å": 0.977, "next_O_Å": 1.9, "between_those_O_Å": 2.73, "nearest_O's_metals": "Ga at 1.93 Å (5 O), Ga at 2.07 Å (5 O), In at 2.50 Å (6 O), In at 2.59 Å (6 O)", "Bader_charge_e": 0.61}], "atoms_within_3.5_Å_of_the_moving_H_xyz": "H 0.00 0.00 0.00; O -0.28 0.77 0.54; O 1.57 -0.87 -0.63; O -1.43 -0.61 -1.33; Ga -1.59 1.29 -0.97; In 1.48 -0.84 1.57; Ga 0.93 2.26 0.77; In 0.28 -0.96 -2.47; O 1.85 1.18 2.04; O -0.01 -2.16 2.08; O -0.58 2.93 -0.90; O 0.19 1.14 -2.91; O -2.91 1.37 0.37; In -1.91 1.74 2.17; Ga -2.19 -2.33 -1.40", "imaginary_wavenumber_cm⁻¹": 241, "over_the_lowest_site_eV": {"r²SCAN": 1.29, "HSE06": 1.29, "DD-PBE0": 1.29, "HISS": 1.3, "HSE06, relaxed": 1.29}, "prefactor_from_r²SCAN's_lowest_site_THz": {"100 °C": 130.0, "200 °C": 130.0, "300 °C": 130.0, "400 °C": 140.0}, "share_of_the_network's_resistance_in_r²SCAN": {"100 °C": "32%", "400 °C": "13%"}}, {"step": "the proton moves to another O", "top": "a saddle", "sites": ["InGa2", "InGa2"], "H_moves_Å": 2.69, "film's_change": {"furthest_move": "O by 0.59 Å", "move_over_0.5_Å": "2 O", "bonds_broken": "1 Ga–O", "bonds_made": "1 Ga–O"}, "hydrogen": [{"nearest_O_Å": 1.234, "next_O_Å": 1.28, "between_those_O_Å": 2.49, "nearest_O's_metals": "Ga at 1.96 Å (4 O), Ga at 2.12 Å (5 O), In at 2.21 Å (5 O)", "Bader_charge_e": 0.61}], "atoms_within_3.5_Å_of_the_moving_H_xyz": "H 0.00 0.00 0.00; O 0.64 -1.01 -0.30; O -0.51 1.17 0.02; Ga 1.17 1.55 -1.11; O 2.04 1.16 0.59; In -1.90 0.53 -1.47; O 0.00 0.73 -2.37; Ga 2.16 -0.59 1.12; O 0.58 -1.53 2.27; Ga 2.09 -1.12 -1.62; O -2.78 -0.77 -0.06; Ga -1.11 2.37 1.37; In 0.13 -2.90 0.72; O -1.69 0.75 2.38; O 2.62 0.63 -2.05; Ga -0.81 -0.68 3.23", "imaginary_wavenumber_cm⁻¹": 1215, "over_the_lowest_site_eV": {"r²SCAN": 1.44, "HSE06": 1.53, "DD-PBE0": 1.58, "HISS": 1.74, "HSE06, relaxed": 1.53}, "prefactor_from_r²SCAN's_lowest_site_THz": {"100 °C": 5700.0, "200 °C": 1500.0, "300 °C": 740.0, "400 °C": 480.0}, "share_of_the_network's_resistance_in_r²SCAN": {"100 °C": "21%", "400 °C": "13%"}}, {"step": "the proton moves to another O", "top": "a saddle", "sites": ["Ga3", "In2Ga2"], "H_moves_Å": 2.05, "film's_change": {"furthest_move": "In by 0.63 Å", "move_over_0.5_Å": "1 In", "bonds_broken": "1 In–O", "bonds_made": "1 In–O"}, "hydrogen": [{"nearest_O_Å": 1.179, "next_O_Å": 1.28, "between_those_O_Å": 2.39, "nearest_O's_metals": "Ga at 1.93 Å (5 O), Ga at 2.08 Å (5 O), In at 2.46 Å (6 O)", "Bader_charge_e": 0.59}], "atoms_within_3.5_Å_of_the_moving_H_xyz": "H 0.00 0.00 0.00; O -0.28 0.89 0.72; O 0.52 -0.46 -1.08; Ga 0.49 1.70 -0.85; O -0.27 -1.46 1.54; Ga 0.99 -0.18 1.99; Ga -1.29 -0.48 -2.03; O 2.42 -0.65 0.88; In -2.16 -0.51 1.46; O -0.69 1.34 -2.26; O -2.66 -0.34 -0.64; Ga 2.20 -1.38 -0.97; O 2.23 2.07 -0.25; O -1.13 -2.35 -2.33", "imaginary_wavenumber_cm⁻¹": 926, "over_the_lowest_site_eV": {"r²SCAN": 1.37, "HSE06": 1.38, "DD-PBE0": 1.4, "HISS": 1.49, "HSE06, relaxed": 1.38}, "prefactor_from_r²SCAN's_lowest_site_THz": {"100 °C": 760.0, "200 °C": 340.0, "300 °C": 220.0, "400 °C": 160.0}, "share_of_the_network's_resistance_in_r²SCAN": {"100 °C": "21%", "400 °C": "12%"}, "sets_the_barrier_in": ["r²SCAN", "HSE06", "DD-PBE0", "HISS", "HSE06, relaxed"]}], "long-range_barrier_eV": {"r²SCAN": 1.37, "HSE06": 1.38, "DD-PBE0": 1.4, "HISS": 1.49, "HSE06, relaxed": 1.38}, "its_range_across_methods": {"eV": 0.12, "percent_of_their_mean": 9}, "that_barrier_plus_the_lowest_site's_formation_energy_eV": {"r²SCAN": 0.4, "HSE06": 0.61, "DD-PBE0": 1.06, "HISS": 1.06, "HSE06, relaxed": 0.65}, "level_(+1/−1)_between_the_lowest_forms,_with_H⁻_alone_at_−1,_from_the_conduction_edge_eV": {"r²SCAN": 0.81, "HSE06": 0.67, "DD-PBE0": 0.24, "HISS": 0.31, "HSE06, relaxed": 0.63}, "that_level_with_the_lower_of_H⁻_and_a_hydroxyl_beside_two_trapped_electrons_eV": {"r²SCAN": 0.61, "HSE06": 0.43, "DD-PBE0": 0.01, "HISS": 0.15, "HSE06, relaxed": 0.4}, "methods_agree_on_that_one's_sign": true, "diffusivity": {"100 °C": {"log10_of_D_in_cm²/s": {"r²SCAN": -17.4, "HSE06": -18.1, "DD-PBE0": -18.7, "HISS": -19.6, "HSE06, relaxed": -18.2}, "range_in_decades": 2.3, "log10_of_D_at_the_edge": {"r²SCAN": -17.4, "HSE06": -18.1, "DD-PBE0": -18.8, "HISS": -19.6, "HSE06, relaxed": -18.2}, "proton's_over_deuteron's_in_r²SCAN": 2.6}, "200 °C": {"log10_of_D_in_cm²/s": {"r²SCAN": -13.8, "HSE06": -14.4, "DD-PBE0": -14.8, "HISS": -15.7, "HSE06, relaxed": -14.4}, "range_in_decades": 1.9, "log10_of_D_at_the_edge": {"r²SCAN": -13.8, "HSE06": -14.4, "DD-PBE0": -15.0, "HISS": -15.7, "HSE06, relaxed": -14.4}, "proton's_over_deuteron's_in_r²SCAN": 2.2}, "300 °C": {"log10_of_D_in_cm²/s": {"r²SCAN": -11.5, "HSE06": -11.9, "DD-PBE0": -12.3, "HISS": -13.1, "HSE06, relaxed": -12.0}, "range_in_decades": 1.6, "log10_of_D_at_the_edge": {"r²SCAN": -11.5, "HSE06": -11.9, "HISS": -13.1, "HSE06, relaxed": -12.0}, "proton's_over_deuteron's_in_r²SCAN": 1.9}, "400 °C": {"log10_of_D_in_cm²/s": {"r²SCAN": -9.9, "HSE06": -10.2, "DD-PBE0": -10.5, "HISS": -11.2, "HSE06, relaxed": -10.3}, "range_in_decades": 1.3, "log10_of_D_at_the_edge": {"r²SCAN": -9.9, "HSE06": -10.2, "DD-PBE0": -10.7, "HISS": -11.2, "HSE06, relaxed": -10.3}, "proton's_over_deuteron's_in_r²SCAN": 1.8}}, "Arrhenius_fit_of_D": {"activation_energy_eV": {"r²SCAN": 1.23, "HSE06": 1.31, "DD-PBE0": 1.36, "HISS": 1.39, "HSE06, relaxed": 1.32}, "log10_of_D0_in_cm²/s": {"r²SCAN": -0.7, "HSE06": -0.4, "DD-PBE0": -0.3, "HISS": -0.8, "HSE06, relaxed": -0.4}}, "notes": ["The defect was undone at 65 minima of charge +1, and the film gained under 0.05 eV at each.", "At 2 of these sites and saddles the modes failed, or didn't suit a minimum or a saddle, so the others' stand in."], "run_times": ["rough r²SCAN relaxations of a search, in our DFT code, 71 runs (180 atoms): 44 to 321 s each on 4 vCPUs (AMD EPYC, Intel Xeon).", "rough r²SCAN searches for saddles, from guesses or nudged elastic bands, with their descents, in our DFT code, 183 runs (181 atoms): 88 to 4,616 s each on 4 vCPUs (AMD EPYC, Intel Xeon).", "rough r²SCAN nudged elastic bands with twice the images, and their saddles and descents, in our DFT code, 3 runs (181 atoms): 527 to 4,461 s each on 8 vCPUs (AMD EPYC, Intel Xeon).", "rough r²SCAN searches for saddles, from guesses or nudged elastic bands, with their descents, in our DFT code, 6 runs (181 atoms): 239 to 1,286 s each on 8 vCPUs (Intel Xeon).", "r²SCAN relaxation and single point, in our DFT code, 5 runs (181 atoms): 233 to 470 s each on 8 vCPUs (AMD EPYC).", "single points in HSE06, DD-PBE0, HISS, with the search for lower states, in our DFT code, 13 runs (181 atoms): 40 to 58 s each on one H100.", "HSE06 relaxation and single point, in our DFT code, 3 runs (181 atoms): 24 to 25 s each on one H100.", "the whole cell's rough r²SCAN force constants, by finite differences, in our DFT code, 20 runs (181 atoms): 137 to 220 s each on one H100.", "single points in HSE06, DD-PBE0, HISS, with the search for lower states, in our DFT code, 7 runs (181 atoms): 755 to 1,674 s each on 16 vCPUs (AMD EPYC).", "HSE06 relaxation and single point, in our DFT code, 2 runs (181 atoms): 437 to 2,276 s each on 16 vCPUs (AMD EPYC, Intel Xeon).", "r²SCAN saddle search and single point, in our DFT code, 15 runs (181 atoms): 227 to 868 s each on 8 vCPUs (AMD EPYC, Intel Xeon).", "HSE06 saddle search and single point, in our DFT code, 5 runs (181 atoms): 748 to 1,634 s each on 16 vCPUs (AMD EPYC, Intel Xeon).", "HSE06 saddle search and single point, in our DFT code, 10 runs (181 atoms): 35 to 49 s each on one H100.", "the molecule H₂ in each method, in our DFT code (2 atoms): 43 s on one H200."]}